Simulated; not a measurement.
{"series": "On fluorinated bixbyite In₂O₃(111), with 3.4 F per nm², one In atom takes one OiPr after another", "what_changes": "their number", "about": "These values are gathered from the members' own records, and the series may have further members that aren't given here. A pair of members is compared in the methods that have both. The methods disagree on it if two put it in opposite orders, each by more than any stated margin, and it's otherwise too close to tell if one is within that margin. Signs are counted likewise. A percentage is null where the mean size is within the margin. Agreement between methods doesn't show that they're right.", "quantities": [{"quantity": "the energy to take up the last ligand from its acid, in eV", "methods_and_checks": ["A model of a step in thermal atomic layer etching. Materials and reagents are varied systematically, so this pair needn't be a known or workable etch. Each value is the energy of its equation's right side less the left, so a large positive one is a very unfavourable step. What isn't in square brackets is a gas. Each gas is the one written molecule, though some would condense or form dimers, as those of Al and Ga do strongly. Plane-wave PAW DFT, with no zero-point terms. Learned potentials proposed the structures, r²SCAN+rVV10 converged them, and any other method is a single point on those. RPBE has no dispersion term, so can put a state that dispersion binds, as it does a large adsorbed molecule, far too high. This sort missed our check against the temperatures at which chlorosilanes and TiCl₄ begin to etch fluoride powders, which tests only an order. Over 17 cases, the energy of an atom's whole removal from one flat face in r²SCAN+rVV10 put 28 of 38 like pairs (74%) in the measured order, where the mark was 75% and chance gives 50%. Those cases rest on seven slabs, and no other ligand or sort of surface was tested. With two or more ligands on the atom, one search alone can miss a far lower form. "], "members": [{"member": "1", "note": "[surface] + iPrOH → [In with 1 OiPr] + HF. OiPr is isopropoxide.", "r²SCAN+rVV10": -0.19, "HSE06-D3(BJ)": -0.27, "rev-vdW-DF2": -0.21, "RPBE": 0.42, "ωB97M-V": -0.25}, {"member": "2", "note": "[In with 1 OiPr] + iPrOH → [In with 2 OiPr] + HF. OiPr is isopropoxide.", "r²SCAN+rVV10": 0.0, "HSE06-D3(BJ)": -0.08, "rev-vdW-DF2": 0.01, "RPBE": 0.8, "ωB97M-V": -0.07}, {"member": "3", "note": "[In with 2 OiPr] + iPrOH → [In with 3 OiPr] + HF. OiPr is isopropoxide.", "r²SCAN+rVV10": 0.17, "HSE06-D3(BJ)": 0.11, "rev-vdW-DF2": 0.22, "RPBE": 1.06, "ωB97M-V": 0.08}], "agreement": {"margin": 0.03, "all methods but RPBE": {"on_each_member's_sign": {"agree": 2, "disagree": 0, "too_close_to_tell": 1}, "on_each_pair's_order": {"agree": 3, "disagree": 0}}, "all methods": {"on_each_member's_sign": {"agree": 1, "disagree": 2}, "on_each_pair's_order": {"agree": 3, "disagree": 0}}, "HSE06-D3(BJ) against r²SCAN+rVV10": {"on_each_member's_sign": {"agree": 2, "disagree": 0, "too_close_to_tell": 1}, "on_each_pair's_order": {"agree": 3, "disagree": 0}, "mean_difference": -0.0733, "mean_absolute_difference_as_percent_of_the_mean_size": 61.1, "mean_absolute_difference_in_changes_between_members_as_percent_of_their_mean_size": 5.6}, "rev-vdW-DF2 against r²SCAN+rVV10": {"on_each_member's_sign": {"agree": 2, "disagree": 0, "too_close_to_tell": 1}, "on_each_pair's_order": {"agree": 3, "disagree": 0}, "mean_difference": 0.0133, "mean_absolute_difference_as_percent_of_the_mean_size": 22.2, "mean_absolute_difference_in_changes_between_members_as_percent_of_their_mean_size": 19.4}, "ωB97M-V against r²SCAN+rVV10": {"on_each_member's_sign": {"agree": 2, "disagree": 0, "too_close_to_tell": 1}, "on_each_pair's_order": {"agree": 3, "disagree": 0}, "mean_difference": -0.0733, "mean_absolute_difference_as_percent_of_the_mean_size": 61.1, "mean_absolute_difference_in_changes_between_members_as_percent_of_their_mean_size": 8.3}, "RPBE against r²SCAN+rVV10": {"on_each_member's_sign": {"agree": 1, "disagree": 1, "too_close_to_tell": 1}, "on_each_pair's_order": {"agree": 3, "disagree": 0}, "mean_difference": 0.767, "mean_absolute_difference_as_percent_of_the_mean_size": 638.9, "mean_absolute_difference_in_changes_between_members_as_percent_of_their_mean_size": 77.8}}}, {"quantity": "the energy for the atom to leave with its ligands, in eV", "methods_and_checks": ["A model of a step in thermal atomic layer etching. Materials and reagents are varied systematically, so this pair needn't be a known or workable etch. Each value is the energy of its equation's right side less the left, so a large positive one is a very unfavourable step. What isn't in square brackets is a gas. Each gas is the one written molecule, though some would condense or form dimers, as those of Al and Ga do strongly. Plane-wave PAW DFT, with no zero-point terms. Learned potentials proposed the structures, r²SCAN+rVV10 converged them, and any other method is a single point on those. RPBE has no dispersion term, so can put a state that dispersion binds, as it does a large adsorbed molecule, far too high. This sort missed our check against the temperatures at which chlorosilanes and TiCl₄ begin to etch fluoride powders, which tests only an order. Over 17 cases, the energy of an atom's whole removal from one flat face in r²SCAN+rVV10 put 28 of 38 like pairs (74%) in the measured order, where the mark was 75% and chance gives 50%. Those cases rest on seven slabs, and no other ligand or sort of surface was tested. With two or more ligands on the atom, one search alone can miss a far lower form. "], "members": [{"member": "1", "note": "[In with 1 OiPr] → [vacancy] + InF₂(OiPr).", "r²SCAN+rVV10": 6.98, "HSE06-D3(BJ)": 6.59, "rev-vdW-DF2": 5.86, "RPBE": 3.74, "ωB97M-V": 7.1}, {"member": "2", "note": "[In with 2 OiPr] → [vacancy] + InF(OiPr)₂.", "r²SCAN+rVV10": 7.26, "HSE06-D3(BJ)": 6.94, "rev-vdW-DF2": 6.1, "RPBE": 3.34, "ωB97M-V": 7.46}, {"member": "3", "note": "[In with 3 OiPr] → [vacancy] + In(OiPr)₃.", "r²SCAN+rVV10": 7.44, "HSE06-D3(BJ)": 7.15, "rev-vdW-DF2": 6.21, "RPBE": 2.78, "ωB97M-V": 7.73}], "agreement": {"margin": 0.03, "all methods but RPBE": {"on_each_member's_sign": {"agree": 3, "disagree": 0}, "on_each_pair's_order": {"agree": 3, "disagree": 0}}, "all methods": {"on_each_member's_sign": {"agree": 3, "disagree": 0}, "on_each_pair's_order": {"agree": 0, "disagree": 3}}, "HSE06-D3(BJ) against r²SCAN+rVV10": {"on_each_member's_sign": {"agree": 3, "disagree": 0}, "on_each_pair's_order": {"agree": 3, "disagree": 0}, "mean_difference": -0.333, "mean_absolute_difference_as_percent_of_the_mean_size": 4.6, "mean_absolute_difference_in_changes_between_members_as_percent_of_their_mean_size": 21.7}, "rev-vdW-DF2 against r²SCAN+rVV10": {"on_each_member's_sign": {"agree": 3, "disagree": 0}, "on_each_pair's_order": {"agree": 3, "disagree": 0}, "mean_difference": -1.17, "mean_absolute_difference_as_percent_of_the_mean_size": 16.2, "mean_absolute_difference_in_changes_between_members_as_percent_of_their_mean_size": 23.9}, "ωB97M-V against r²SCAN+rVV10": {"on_each_member's_sign": {"agree": 3, "disagree": 0}, "on_each_pair's_order": {"agree": 3, "disagree": 0}, "mean_difference": 0.203, "mean_absolute_difference_as_percent_of_the_mean_size": 2.8, "mean_absolute_difference_in_changes_between_members_as_percent_of_their_mean_size": 37.0}, "RPBE against r²SCAN+rVV10": {"on_each_member's_sign": {"agree": 3, "disagree": 0}, "on_each_pair's_order": {"agree": 0, "disagree": 3}, "mean_difference": -3.94, "mean_absolute_difference_as_percent_of_the_mean_size": 54.5, "mean_absolute_difference_in_changes_between_members_as_percent_of_their_mean_size": 308.7}}}, {"quantity": "the energy of the whole removal from this site, in eV", "methods_and_checks": ["A model of a step in thermal atomic layer etching. Materials and reagents are varied systematically, so this pair needn't be a known or workable etch. Each value is the energy of its equation's right side less the left, so a large positive one is a very unfavourable step. What isn't in square brackets is a gas. Each gas is the one written molecule, though some would condense or form dimers, as those of Al and Ga do strongly. Plane-wave PAW DFT, with no zero-point terms. Learned potentials proposed the structures, r²SCAN+rVV10 converged them, and any other method is a single point on those. RPBE has no dispersion term, so can put a state that dispersion binds, as it does a large adsorbed molecule, far too high. This sort missed our check against the temperatures at which chlorosilanes and TiCl₄ begin to etch fluoride powders, which tests only an order. Over 17 cases, the energy of an atom's whole removal from one flat face in r²SCAN+rVV10 put 28 of 38 like pairs (74%) in the measured order, where the mark was 75% and chance gives 50%. Those cases rest on seven slabs, and no other ligand or sort of surface was tested. With two or more ligands on the atom, one search alone can miss a far lower form. "], "members": [{"member": "1", "note": "[surface] + iPrOH → [vacancy] + InF₂(OiPr) + HF.", "r²SCAN+rVV10": 6.78, "HSE06-D3(BJ)": 6.32, "rev-vdW-DF2": 5.65, "RPBE": 4.15, "ωB97M-V": 6.86}, {"member": "2", "note": "[surface] + 2 iPrOH → [vacancy] + InF(OiPr)₂ + 2 HF.", "r²SCAN+rVV10": 7.06, "HSE06-D3(BJ)": 6.59, "rev-vdW-DF2": 5.91, "RPBE": 4.55, "ωB97M-V": 7.14}, {"member": "3", "note": "[surface] + 3 iPrOH → [vacancy] + In(OiPr)₃ + 3 HF.", "r²SCAN+rVV10": 7.42, "HSE06-D3(BJ)": 6.91, "rev-vdW-DF2": 6.23, "RPBE": 5.06, "ωB97M-V": 7.48}], "agreement": {"margin": 0.03, "all methods but RPBE": {"on_each_member's_sign": {"agree": 3, "disagree": 0}, "on_each_pair's_order": {"agree": 3, "disagree": 0}}, "all methods": {"on_each_member's_sign": {"agree": 3, "disagree": 0}, "on_each_pair's_order": {"agree": 3, "disagree": 0}}, "HSE06-D3(BJ) against r²SCAN+rVV10": {"on_each_member's_sign": {"agree": 3, "disagree": 0}, "on_each_pair's_order": {"agree": 3, "disagree": 0}, "mean_difference": -0.48, "mean_absolute_difference_as_percent_of_the_mean_size": 6.8, "mean_absolute_difference_in_changes_between_members_as_percent_of_their_mean_size": 7.8}, "rev-vdW-DF2 against r²SCAN+rVV10": {"on_each_member's_sign": {"agree": 3, "disagree": 0}, "on_each_pair's_order": {"agree": 3, "disagree": 0}, "mean_difference": -1.16, "mean_absolute_difference_as_percent_of_the_mean_size": 16.3, "mean_absolute_difference_in_changes_between_members_as_percent_of_their_mean_size": 9.4}, "ωB97M-V against r²SCAN+rVV10": {"on_each_member's_sign": {"agree": 3, "disagree": 0}, "on_each_pair's_order": {"agree": 3, "disagree": 0}, "mean_difference": 0.0733, "mean_absolute_difference_as_percent_of_the_mean_size": 1.0, "mean_absolute_difference_in_changes_between_members_as_percent_of_their_mean_size": 3.1}, "RPBE against r²SCAN+rVV10": {"on_each_member's_sign": {"agree": 3, "disagree": 0}, "on_each_pair's_order": {"agree": 3, "disagree": 0}, "mean_difference": -2.5, "mean_absolute_difference_as_percent_of_the_mean_size": 35.3, "mean_absolute_difference_in_changes_between_members_as_percent_of_their_mean_size": 42.2}}}]}